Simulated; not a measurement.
{"formula": "Li3B7O12", "space_group": "P-1", "property": "spin–orbit splittings at the band edges", "method": {"name": "r²SCAN with spin–orbit coupling", "program": "dft", "known_error": "In our tests on 11 semiconductors with no atom heavier than tellurium, r²SCAN's split-off energies were typically 5% under the measured ones (in Carrier and Wei, arXiv:cond-mat/0403409), while its gaps are usually too narrow, and its spin splittings have had only one test against measurement (Sakano et al., arXiv:1205.3005)."}, "notes": ["The bands, and so the gap, were made self-consistent with spin–orbit coupling, with no atom moved.", "The crystal has an inversion, which with time reversal keeps every level twofold, so no band's spins are split.", "Coordinates of k are in the reciprocal axes of the conventional cell.", "The remaining notes are on the crystal's structure and ground state.", "The gap in r²SCAN is typically 20 to 30% too narrow, by our tests."], "values": {"r²SCAN_gap_without_the_coupling_eV": 6.23, "r²SCAN_gap_with_the_coupling_eV": 6.23, "valence_top_at": "zone-boundary point k = (0, 0.5, −0.5)", "conduction_bottom_at": "Γ", "valence_spin_splitting_meV": 0, "valence_spin_splitting_coefficient_α_eV_Å": 0, "conduction_spin_splitting_meV": 0, "conduction_spin_splitting_coefficient_α_eV_Å": 0}, "structure": {"cell": {"a": 6.492, "b": 7.845, "c": 8.52, "alpha": 91.9, "beta": 104.94, "gamma": 99.4}, "sites": [["Li", "2i", 0.0153, 0.3063, 0.1858], ["Li", "2i", 0.2181, 0.8006, 0.5301], ["Li", "2i", 0.4859, 0.9238, 0.1929], ["B", "2i", 0.0435, 0.7096, 0.1866], ["B", "2i", 0.0935, 0.0362, 0.7021], ["B", "2i", 0.2146, 0.137, 0.9944], ["B", "2i", 0.2494, 0.1322, 0.4632], ["B", "2i", 0.2665, 0.504, 0.7724], ["B", "2i", 0.3862, 0.5735, 0.2122], ["B", "2i", 0.4419, 0.275, 0.2762], ["O", "2i", 0.0358, 0.8293, 0.3176], ["O", "2i", 0.0509, 0.1364, 0.3542], ["O", "2i", 0.0594, 0.2385, 0.9742], ["O", "2i", 0.0643, 0.4676, 0.7921], ["O", "2i", 0.2253, 0.0284, 0.8687], ["O", "2i", 0.2614, 0.056, 0.6074], ["O", "2i", 0.2718, 0.7049, 0.1904], ["O", "2i", 0.3166, 0.4147, 0.2565], ["O", "2i", 0.3275, 0.6587, 0.7129], ["O", "2i", 0.3604, 0.1362, 0.1425], ["O", "2i", 0.4089, 0.3898, 0.8137], ["O", "2i", 0.4401, 0.1988, 0.4305]], "relaxed_in": "r²SCAN", "starting_structure": "a measured one from the Crystallography Open Database"}, "ground_state": {"method": "r²SCAN", "program": "dft", "energy_above_hull_meV_per_atom": 0, "magnetic_order": "none"}, "notes_on_the_results": {"notes": ["Without the coupling, neither edge is a threefold level that lies clear of the other bands, so no split-off energy is given."]}, "run_times": {"this_property": ["r²SCAN+SOC single point with band energies (44 atoms, 24 k-points, with a search for the band edges): 15 min on 16 vCPUs (AMD EPYC)."]}}